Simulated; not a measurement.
{"formula": "KLi4NbO5", "space_group": "P-1", "property": "electric field gradients and quadrupole couplings", "method": {"name": "r²SCAN", "program": "dft", "known_error": "In our tests on 74 crystals, 83 quadrupole couplings of various elements lay typically 10% from the measured ones, and within 25% four times in five, though small ones can be far off."}, "notes": ["The gradients are for atoms at rest. Vzz is the tensor's principal value of largest size. A coupling is the size of eQVzz/h, for the isotope's tabulated quadrupole moment Q (Stone, IAEA, INDC(NDS)-0833, 2021). A site's number counts its element's sites in the structure's order.", "The remaining notes are on the crystal's structure and ground state.", "In a wide-gap oxide of Ti, V, Nb, Ta, Mo or W, the gap in r²SCAN is typically 0 to 15% below the measured edge of absorption, by our tests."], "caution": "Some of these results are doubtful; see the notes after them.", "structure": {"cell": {"a": 5.774, "b": 5.886, "c": 8.212, "alpha": 88.22, "beta": 79.08, "gamma": 60.74}, "sites": [["K", "2i", 0.1139, 0.237, 0.0829], ["Li", "2i", 0.0952, 0.6107, 0.4159], ["Li", "2i", 0.1603, -0.0018, 0.3788], ["Li", "2i", 0.3859, 0.6637, 0.1142], ["Li", "2i", 0.4079, 0.3956, 0.602], ["Nb", "2i", 0.3558, 0.9396, 0.6988], ["O", "2i", 0.0221, 0.8158, 0.2257], ["O", "2i", 0.2408, 0.7562, 0.553], ["O", "2i", 0.2799, 0.2351, 0.4659], ["O", "2i", 0.424, 0.7125, 0.869], ["O", "2i", 0.474, 0.1649, 0.7785]], "relaxed_in": "r²SCAN", "starting_structure": "a calculated one from the Materials Project"}, "values": {"sites": {"K": {"Vzz_1e21_V_per_m2": -2.26, "asymmetry": 0.98, "isotope": "39K", "quadrupole_coupling_size_MHz": 3.3, "highest_NQR_line_MHz": 1.9}, "Li1": {"Vzz_1e21_V_per_m2": -0.127, "asymmetry": 0.15, "isotope": "7Li", "quadrupole_coupling_size_MHz": 0.123, "highest_NQR_line_MHz": 0.062}, "Li2": {"Vzz_1e21_V_per_m2": 0.147, "asymmetry": 0.53, "isotope": "7Li", "quadrupole_coupling_size_MHz": 0.142, "highest_NQR_line_MHz": 0.074}, "Li3": {"Vzz_1e21_V_per_m2": -0.073, "asymmetry": 0.66, "isotope": "7Li", "quadrupole_coupling_size_MHz": 0.07, "highest_NQR_line_MHz": 0.038}, "Li4": {"Vzz_1e21_V_per_m2": -0.169, "asymmetry": 0.22, "isotope": "7Li", "quadrupole_coupling_size_MHz": 0.163, "highest_NQR_line_MHz": 0.082}, "Nb": {"Vzz_1e21_V_per_m2": 13.4, "asymmetry": 0.29, "Vzz_axis": "towards a neighbouring O", "isotope": "93Nb", "quadrupole_coupling_size_MHz": 104, "highest_NQR_line_MHz": 17.1}, "O1": {"Vzz_1e21_V_per_m2": -1.11, "asymmetry": 0.82, "isotope": "17O", "quadrupole_coupling_size_MHz": 0.689, "highest_NQR_line_MHz": 0.188}, "O2": {"Vzz_1e21_V_per_m2": 1.34, "asymmetry": 0.76, "isotope": "17O", "quadrupole_coupling_size_MHz": 0.83, "highest_NQR_line_MHz": 0.228}, "O3": {"Vzz_1e21_V_per_m2": -2.29, "asymmetry": 0.57, "isotope": "17O", "quadrupole_coupling_size_MHz": 1.42, "highest_NQR_line_MHz": 0.403}, "O4": {"Vzz_1e21_V_per_m2": -0.45, "asymmetry": 0.96, "isotope": "17O", "quadrupole_coupling_size_MHz": 0.276, "highest_NQR_line_MHz": 0.073}, "O5": {"Vzz_1e21_V_per_m2": -1.29, "asymmetry": 0.34, "isotope": "17O", "quadrupole_coupling_size_MHz": 0.8, "highest_NQR_line_MHz": 0.235}}}, "ground_state": {"method": "r²SCAN", "program": "dft", "energy_above_hull_meV_per_atom": 0, "magnetic_order": "none"}, "notes_on_the_results": {"notes": ["By Löwdin's projections, Nb's d orbitals hold 3.17 electrons, and dxy + dx²−y² − (dxz + dyz)/2 − dz² is −0.01, with z along the axis of Vzz. These counts move charge from anions to cations, so they compare only between sites with like neighbours, and to about 0.03 electron. A positive imbalance makes Vzz more positive, but uneven p orbitals, which aren't counted, often outweigh it.", "Where the asymmetry is near 1, Vzz's sign and axis say little."]}, "run_times": {"this_property": ["r²SCAN single point with electric field gradients (22 atoms, 168 k-points): 9 s on 16 vCPUs (AMD EPYC).", "r²SCAN single point (22 atoms, 168 k-points): 13 s on 16 vCPUs (AMD EPYC).", "Together these used 5.9 vCPU-minutes."]}}